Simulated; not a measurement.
{"material": "bilayer VS₂", "family": "van der Waals bilayers", "design": {"layer": "VS2"}, "joint": "bilayer VS₂", "method": "Two layers in vacuum, at 0 K, with their atoms and lattice relaxed in r²SCAN+rVV10 (PAW, 500 eV, and 700 eV for the lattice). They are also pressed up to 1.2 Å closer and relaxed again, and the lower minimum is kept. Stiffnesses are those between the layers' centres of mass, with each plane of atoms free to move as a whole, and that for shear is the mean of two directions. The parted layers keep the joint's lattice. Where a crystal has two unlike gaps that alternate, only one is calculated. Band gaps are found on a k-mesh, where any spin–orbit shift is r²SCAN's, and any shift to HSE06 is interpolated from a mesh that may be coarser. Energies and forces have no spin–orbit coupling or dipole correction. No other stacking, magnetic order or charge-density wave is sought.", "check_against_measurements": {"summary": "Against the shear modes of few-layer graphene, hBN and 18 stacks of chalcogenides, measured by Raman scattering or pump and probe, the mean shear stiffness was 38% off in a change between two of them, and it met the check's bar only without Bi₂Te₃ (Zhao et al., 2014), which had been set aside beforehand. It was too low in every case, and by 26 to 62% in the tellurides, among them MnBi₂Te₄ (Bartram et al., 2022), the only magnet or ternary, and one crystal's softer direction was threefold off (Froehlicher et al., 2017). Against breathing modes the normal stiffness was too low in 17 of 20 crystals, and most of its error is from Bi₂Te₃ and MnBi₂Te₄, whose measurements others contradict. The gap was 0.15 Å wider on average than 26 bulk crystals' (Crystallography Open Database), or 0.08 Å without the four whose outermost atoms are pnictogens. The work of separation missed its bar, and at 0.19 J/m² off in a change did no better than predicting none.", "properties": {"shear stiffness": {"bar": "met", "least_change_taken_as_resolved": "40%"}, "normal stiffness": {"bar": "missed, with an error in a change of 76% on all 20 crystals, against a bar of 28%, and 104% for predicting no change", "least_change_taken_as_resolved": "80%"}, "gap between the layers": {"bar": "missed, with an error in a change of 0.33 Å, against a bar of 0.15, and 0.64 for predicting no change", "least_change_taken_as_resolved": "0.35 Å"}}, "failed": {"work of separation": "an error in a change of 0.19 J/m², against a bar of 0.10 and 0.19 for predicting no change"}}, "start": "The layers began as they lie in a library's structure of the crystal, which a learned potential had relaxed. Their gap began at 3.79 Å. Once relaxed, they were pressed 1.2 Å closer and relaxed again, which led to the same energy, within 0.002 J/m².", "spins": "The spins began parallel. The cell's moment is 2.00 μB.", "k_mesh": [20, 20], "values": {"normal_stiffness_GPa_per_nm": 65.0, "breathing_mode_per_cm": 40.9, "breathing_mode_share_of_rigid_motion": 1.0, "shear_stiffness_GPa_per_nm": 17.6, "shear_modes_per_cm": [21.3, 21.3], "gap_between_outermost_nuclei_angstrom": 3.154, "nearest_atoms": "S–S", "nearest_distance_angstrom": 3.65, "work_of_separation_J_per_m2": 0.323, "rigid_pull_angstrom_and_J_per_m2": [[-0.3645, 0.0647], [-0.1845, 0.0138], [-0.0045, 0.0], [0.1755, 0.0088], [0.3555, 0.0301], [0.5355, 0.0572], [0.7155, 0.0857], [0.8955, 0.1132], [1.0755, 0.1385]], "one_layer_as_it_lies_in_the_joint": {"method": "HSE06 without spin–orbit coupling", "band_gap_eV": 0.99}, "bilayer": {"method": "HSE06 without spin–orbit coupling", "band_gap_eV": 0.71}}, "structure_before_relaxing": {"lattice_angstrom": [[3.1677, 0.0, 0.0], [-1.5838, 2.7433, 0.0], [0.0, 0.0, 25.92]], "symbols": ["V", "S", "S", "V", "S", "S"], "positions_angstrom": [[1.584, 0.914, 9.567], [0.0, 1.829, 11.064], [0.0, 1.829, 8.069], [0.0, 1.829, 16.353], [1.584, 0.914, 17.851], [1.584, 0.914, 14.856]], "layer": [0, 0, 0, 1, 1, 1]}, "structure": {"lattice_angstrom": [[3.1737, 0.0, 0.0], [-1.5868, 2.7485, 0.0], [0.0, 0.0, 25.92]], "symbols": ["V", "S", "S", "V", "S", "S"], "positions_angstrom": [[1.587, 0.916, 9.905], [0.0, 1.832, 11.385], [0.0, 1.832, 8.423], [0.0, 1.832, 16.02], [1.587, 0.916, 17.502], [1.587, 0.916, 14.539]], "layer": [0, 0, 0, 1, 1, 1]}, "run_times": ["r²SCAN+rVV10 relaxation of the lattice in the DFT code, 2 runs (6 atoms): 50 to 62 s each on 16 vCPUs (AMD EPYC).", "r²SCAN+rVV10 relaxation, 3 runs (3 to 6 atoms): 5 to 32 s each on 16 vCPUs (AMD EPYC, Intel Xeon).", "r²SCAN+rVV10 single points, 13 runs (6 atoms): 7 to 90 s each on 16 vCPUs (AMD EPYC, Intel Xeon).", "r²SCAN+rVV10 band edges, 4 runs (3 to 6 atoms): 6 to 13 s each on 16 vCPUs (AMD EPYC, Intel Xeon).", "HSE06 band edges, 2 runs (3 to 6 atoms): 66 to 69 s each on 16 vCPUs (AMD EPYC, Intel Xeon)."]}